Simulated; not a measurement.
{"film": "amorphous In–Ga oxide (In:Ga = 2:1)", "defect": "one added O", "series": "Added O atoms in amorphous In–Ga oxide (In:Ga = 2:1), from site to site", "method": "Plane-wave PAW DFT in our DFT code, at the one k-point (¼, ¼, ¼) and at the film's own fixed lattice. r²SCAN found the structures, with the middle of a smooth cutoff at 330 eV in the searches and then at 540 eV. HSE06, DD-PBE0 and HISS are single points at those structures, at 510 eV. DD-PBE0 has 1/ε∞ = 0.259 of exact exchange, by the film's calculated ε∞, and HISS is a double range-separated hybrid. An even number of electrons was relaxed without spin, and then tested for a lower magnetic state in r²SCAN, but in the hybrids only at a peroxide's saddles with a narrow gap. \"HSE06, relaxed\" is no single point, but has each structure converged again in HSE06. At each charge DFT relaxed starting structures about the site. Where a first round of those gave a form of the wanted sort, with an even number of electrons, a learned potential proposed more. The lowest form of that sort was taken, which needn't be the lowest in the cell. Where hops were searched, it then settled, step by step, into any lower minimum that it reaches with its charge kept, either over less than 0.2 eV or, if that minimum is no hop away, by a way no higher than its lowest hop. The film wasn't annealed about it. At −2 the added O is an oxide ion like the rest, and is taken to be the one that is left over when all O are matched to the perfect film's sites by the least movement. At 0 two O are bonded, as a peroxide. The first starts lay within about 3.5 Å of the chosen O, and were followed wherever they relaxed to. The charge −1, which has one hole within 4.2 Å of the added O, was searched from their forms. A single hole counts as trapped if two atoms have at least 0.45 of its spin in r²SCAN, by Hirshfeld's moments. r²SCAN tends to spread a hole, and to distort the film too little about it. It may find none where a hybrid would, and the hybrids' single points may bind one too weakly. That, or a missed form, would make the correlation energy U too low. So a hole was also relaxed in HSE06 directly, with the metals pushed back from one O near the defect, and the spin set there. It began from r²SCAN's lowest minimum, or from the form with no hole, and r²SCAN's starts may include its result. In \"HSE06, relaxed\", levels and comparisons between sites take the lower of the two forms, unless that hole went over 4.2 Å away. Where it's over 0.1 eV the lower, those comparisons leave out the other methods' values that involve this charge, as a film's means always do. They leave out those values in every method where HSE06's hole didn't stay at the defect, and r²SCAN's lies over 0.2 eV above one that spread or went elsewhere. A formation energy has the Fermi level at the same method's conduction edge, counts O from ½O₂ at rest, and has Kumagai and Oba's correction for a charge's images. A level (q/q′) is the Fermi level at which those charges' lowest forms tie. Unless they say otherwise, levels are counted from the same method's conduction edge in the perfect cell, with its atoms at rest, so a positive one is in the band. The valence edge is that cell's highest filled level, and a level under it means that the holes would rather be in the band. Two charges' forms may lie at different places, and what is calculated from both then includes the energy of that move. The edges are from a 2×2×2 mesh through Γ. Electrons that spread over more than a quarter of the atoms are the band's, and give no value. Atoms' charges and spins, lengths and harmonic wavenumbers are r²SCAN's, the last with all but the defect's own atoms held. A free energy adds the ideal gases, those atoms' modes and an O₂'s spin states, less the chosen O's three modes for each O of the film that those atoms include or replace, and no other change in the film's vibrations or edges. To see whether the glass itself had relaxed, each of r²SCAN's forms was undone and relaxed, which can miss a gain. A form one hop away wasn't, and may include one. It's the end of a hop that was recorded, and others may end lower. In, Ga and Zn count as bonded to O, F or N within 2.65, 2.35 and 2.5 Å, and to Cl within 0.35 more. Two anions are bonded within 2.1 Å, or 2.3 with Cl. A metal's count of O leaves out an added O₂. Its bond to O is broken or made if it passes that length by 0.15 Å on both sides. Coordinates are in Å from the middle of the defect's anions, or from the O that has most of a lone hole, as are a form's distances to the chosen site and to other forms. The film's change leaves out any atom that is added or taken out, with its bonds.", "film's_making": "The film is modelled by 8 cubic, periodic and stoichiometric cells of 180 atoms, with no surface and no hydrogen of their own. A learned potential cooled each from a melt, at 10 K/ps from 1,900 to 700 K, at no pressure. r²SCAN relaxed the cells to zero pressure, though a cube keeps a shear stress of about 1 GPa, and aged them: it put a vacancy (neutral, and +2) or a proton at each O, or a hydride beside each metal atom, relaxed, undid that and relaxed again, and kept any form that was over 0.04 eV lower with no O–O or metal–metal bond. A wider search can still find lower ones. A sputtered or ALD film isn't made so, and its structure may differ.", "known_errors": "At 30 sites of ten such defects in three compositions, r²SCAN's search was repeated with up to twice the starts and other random shakes. Of their 55 forms, 51 kept their energy within 0.05 eV. The other four differed by 0.3 to 0.5 eV (20 to 35% of r²SCAN's mean gap), two each way, so a search can miss a lower form. In cells four times as large, relaxed again in r²SCAN at the lower cutoff and with no new search, 55 formation energies moved by 0.13 eV, and 39 levels by 0.12 (root mean squares; both about 9% of that gap). Those of charged added O, of two holes and of two trapped electrons moved by up to 0.5. At the same structures, 16 r²SCAN levels differed in VASP by 0.04 eV, and 47 formation energies by 0.08 (root mean squares; 3 and 6% of that gap). From each method's conduction edge, 27 two-electron levels of added O, and of N, F or Cl in an O's place, lay on average 0.60 eV higher in r²SCAN than in the RPA with G₀W₀'s edge, and 0.42 higher in HSE06 (20 and 14% of G₀W₀'s gap). DD-PBE0's and HISS's differed from the RPA's by 2 and 4% of it (root mean squares).", "lab_check": "No energy or level of this defect in an amorphous film was compared with a measurement, so those and their trends with composition are unchecked. We found no sound measured energy of a peroxide of In, Ga or Zn. In crystals, the enthalpies of making Li₂O₂, SrO₂ and BaO₂ from their metals' oxides and O₂ were compared with measured ones, at 298 K and with r²SCAN's harmonic modes. HSE06's were too high by 0.29 eV for each added O (a root mean square; 49% of their size), which misses our bar of 0.2 eV, DD-PBE0's by 49%, HISS's by 41% and r²SCAN's by 27%. HSE06's changes between metals were off by 17% of the measured changes, within our bar of 50%. HSE06's gap of amorphous InGaZnO₄ is 21% under measured ones, and DD-PBE0's and HISS's are 8 to 9% over.", "cell": {"atoms": "In48 Ga24 O108", "side_Å": 13.25, "film's_density_g/cm³": 6.44}, "site": "cell 1, site 134, an O that was chosen at random, apart from its cell's others", "cell's_gap_eV": {"r²SCAN": 1.44, "HSE06": 2.44, "DD-PBE0": 3.22, "HISS": 3.4, "HSE06, relaxed": 2.55}, "calculated_static_permittivity_in_the_correction": 14.8, "charges": [{"charge": "0", "starting_structures": "45", "it_is": "a peroxide ion", "bonds": ["O–O at 1.463 Å"], "its_anions": [{"atom": "O", "its_metals_(and_how_many_O_each_has)": "Ga at 2.07 Å (5 O), In at 2.31 Å (6 O), In at 2.55 Å (5 O)", "Bader_charge_e": -0.7}, {"atom": "O", "its_metals_(and_how_many_O_each_has)": "In at 2.14 Å (5 O), In at 2.19 Å (6 O)", "Bader_charge_e": -0.7}], "from_the_chosen_site_Å": 2.94, "film's_change": {"furthest_move": "O by 0.79 Å", "move_over_0.5_Å": "1 O and 1 In", "bonds_broken": "1 Ga–O"}, "atoms_within_3.5_Å_xyz": "O -0.64 0.14 0.32; O 0.64 -0.14 -0.32; Ga -2.22 -0.59 -0.79; In 0.62 -2.30 -0.68; In 1.34 1.29 -1.75; In -1.39 2.32 0.20; O -1.13 -1.56 -2.02; O -2.17 1.16 -1.50; O -0.62 -2.67 0.96; In -1.44 -1.33 2.24; O 0.41 2.87 -0.87; O 2.27 0.47 2.12; O -2.94 -0.75 0.90; O -0.89 0.42 3.12; O 3.14 0.92 -0.84; Ga 0.89 0.30 3.34; O 2.59 -2.29 0.36", "its_own_atoms'_wavenumbers_cm⁻¹": [908, 515, 380, 347, 297, 264], "highest_filled_Kohn–Sham_level,_where_it's_over_the_valence_edge_and_lies_at_the_defect,_from_the_conduction_edge_eV": {"r²SCAN": -1.12, "HSE06": -2.23, "DD-PBE0": -3.02, "HSE06, relaxed": -2.29}, "formation_energy_eV": {"r²SCAN": 0.79, "HSE06": 0.91, "DD-PBE0": 0.9, "HISS": 0.75, "HSE06, relaxed": 0.86}, "to_add_for_a_free_energy_eV": {"against": "0.2 bar of O₂"}}, {"charge": "−1", "starting_structures": "16, of which 3 trapped their charge on other atoms", "its_anions": [{"atom": "O", "its_metals_(and_how_many_O_each_has)": "Ga at 1.94 Å (5 O), In at 2.36 Å (6 O), In at 2.45 Å (6 O)", "Bader_charge_e": -0.92, "spin": 0.64}], "atoms_with_at_least_0.1_of_the_hole's_spin": [{"atom": "O", "its_metals_(and_how_many_O_each_has)": "Ga at 1.94 Å (5 O), In at 2.36 Å (6 O), In at 2.45 Å (6 O)", "Bader_charge_e": -0.92, "spin": 0.64, "is_the_defect's_own_atom": true}, {"atom": "O", "its_metals_(and_how_many_O_each_has)": "Ga at 1.89 Å (5 O), Ga at 2.00 Å (5 O), In at 2.36 Å (5 O), In at 2.42 Å (6 O)", "Bader_charge_e": -1.17, "spin": 0.27, "from_the_first_Å": 2.36, "is_the_defect's_own_atom": false}], "from_the_chosen_site_Å": 6.31, "film's_change": {"furthest_move": "O by 0.83 Å", "move_over_0.5_Å": "1 O"}, "atoms_within_3.5_Å_xyz": "O 0.00 0.00 0.00; Ga -1.14 0.59 1.45; In 1.65 -1.63 -0.44; O 0.34 1.94 1.31; In -0.04 1.05 -2.21; O 0.87 -0.79 -2.45; O -2.37 -0.85 1.25; O 0.35 -2.65 1.17; O 2.06 -0.28 2.14; O -2.15 0.57 -2.08; O -0.29 2.86 -1.22; In -1.66 -2.65 0.62; O -0.60 0.15 3.20; O 2.24 1.54 -1.88; In 1.65 2.88 -0.40; O -2.40 1.96 1.44; Ga 1.79 1.59 2.47; In 0.67 -1.49 3.06", "formation_energy_eV": {"r²SCAN": 0.26, "HSE06": 0.55, "DD-PBE0": 0.2, "HISS": 0.09, "HSE06, relaxed": 0.48}, "of_which_the_images'_correction_in_r²SCAN_eV": 0.1, "the_hole_as_it_relaxed_in_HSE06_directly,_with_that_method's_lengths_and_spins": {"its_anions": [{"atom": "O", "its_metals_(and_how_many_O_each_has)": "Ga at 1.92 Å (5 O), In at 2.47 Å (6 O), In at 2.50 Å (6 O)", "spin": 0.75}], "atoms_with_at_least_0.1_of_the_hole's_spin": [{"atom": "O", "its_metals_(and_how_many_O_each_has)": "Ga at 1.92 Å (5 O), In at 2.47 Å (6 O), In at 2.50 Å (6 O)", "spin": 0.75, "is_the_defect's_own_atom": true}, {"atom": "O", "its_metals_(and_how_many_O_each_has)": "Ga at 1.86 Å (4 O), Ga at 2.00 Å (5 O), In at 2.37 Å (5 O), In at 2.44 Å (6 O)", "spin": 0.19, "from_the_first_Å": 2.36, "is_the_defect's_own_atom": false}], "from_the_chosen_site_Å": 6.34, "from_the_other_charges'_forms_Å": {"0": 4.7, "−2": 0.6}, "film's_change": {"furthest_move": "O by 0.54 Å", "move_over_0.5_Å": "1 O"}, "formation_energy_eV": {"HSE06, relaxed": 0.48}}}, {"charge": "−2", "starting_structures": "39", "it_is": "an oxide ion", "its_anions": [{"atom": "O", "its_metals_(and_how_many_O_each_has)": "Ga at 1.95 Å (5 O), In at 2.17 Å (5 O), In at 2.48 Å (5 O), In at 2.51 Å (6 O)", "Bader_charge_e": -1.3}], "from_the_chosen_site_Å": 5.83, "film's_change": {"furthest_move": "O by 1.11 Å", "move_over_0.5_Å": "1 O", "bonds_made": "1 In–O"}, "atoms_within_3.5_Å_xyz": "O 0.00 0.00 0.00; Ga -0.84 1.00 1.45; In 1.82 -1.16 -0.17; In -1.33 -1.99 0.64; In 0.14 1.43 -2.05; O -2.21 -0.35 1.43; O 0.58 -2.31 1.42; O 0.53 2.41 1.43; O 1.15 -0.24 -2.62; O -1.98 1.02 -2.02; O -1.62 -2.24 -1.41; O 2.24 0.12 2.17; O -0.37 0.59 3.27; Ga -2.39 -0.74 -2.34; O -0.11 3.24 -1.10; In 0.86 -1.07 3.19", "its_own_atoms'_wavenumbers_cm⁻¹": [509, 341, 294], "formation_energy_eV": {"r²SCAN": -0.62, "HSE06": -0.68, "DD-PBE0": -1.37, "HISS": -1.68, "HSE06, relaxed": -0.8}, "of_which_the_images'_correction_in_r²SCAN_eV": 0.4, "to_add_for_a_free_energy_eV": {"against": "0.2 bar of O₂", "100 °C": 0.37, "250 °C": 0.52}}], "between_the_charges'_forms_in_r²SCAN_Å": {"0 and −1": 4.8, "0 and −2": 4.4, "−1 and −2": 0.5}, "levels_from_the_conduction_edge_eV": {"(0/−2)": {"r²SCAN": -0.7, "HSE06": -0.79, "DD-PBE0": -1.13, "HISS": -1.21, "HSE06, relaxed": -0.83}, "(0/−1)": {"r²SCAN": -0.53, "HSE06": -0.36, "DD-PBE0": -0.7, "HISS": -0.66, "HSE06, relaxed": -0.37}, "(−1/−2)": {"r²SCAN": -0.88, "HSE06": -1.22, "DD-PBE0": -1.57, "HISS": -1.77, "HSE06, relaxed": -1.28}}, "those_levels_over_the_valence_edge_eV": {"(0/−2)": {"r²SCAN": 0.74, "HSE06": 1.65, "DD-PBE0": 2.08, "HISS": 2.18, "HSE06, relaxed": 1.72}, "(0/−1)": {"r²SCAN": 0.91, "HSE06": 2.08, "DD-PBE0": 2.52, "HISS": 2.74, "HSE06, relaxed": 2.18}, "(−1/−2)": {"r²SCAN": 0.57, "HSE06": 1.22, "DD-PBE0": 1.65, "HISS": 1.63, "HSE06, relaxed": 1.27}}, "correlation_energy_U,_the_second_electron's_level_less_the_first's_eV": {"r²SCAN": -0.34, "HSE06": -0.86, "DD-PBE0": -0.87, "HISS": -1.1, "HSE06, relaxed": -0.9}, "stablest_of_these_charges_at_the_conduction_edge,_before_any_hop": {"r²SCAN": "−2", "HSE06": "−2", "DD-PBE0": "−2", "HISS": "−2", "HSE06, relaxed": "−2"}, "those_methods_agree_on_it": true, "notes": ["At charge −2, this is the form into which it settled while its hops were searched, 0.34 eV under the first search's lowest in r²SCAN."], "note_on_the_runs": "A run of rough relaxations has up to four, with the time of all and the steps of the longest.", "run_times": ["rough r²SCAN relaxations of a search, in our DFT code, 46 runs (180 to 181 atoms): 185 to 3,226 s each on 4 vCPUs (AMD EPYC, AMD EPYC 9755, Intel Xeon).", "relaxations with a learned potential, and not DFT, 2 runs (181 atoms): 5 to 6 s each on one shared H100.", "r²SCAN relaxation and single point, in our DFT code, 5 runs (181 atoms): 195 to 893 s each on 8 vCPUs (AMD EPYC, Intel Xeon).", "single points in HSE06, DD-PBE0, HISS, with the search for lower states, in our DFT code, 5 runs (181 atoms): 39 to 124 s each on one H100.", "HSE06 relaxation and single point, in our DFT code, 7 runs (181 atoms): 22 to 62 s each on one H100.", "r²SCAN force constants by finite differences, in our DFT code, 4 runs (180 to 181 atoms): 180 to 463 s each on 8 vCPUs (AMD EPYC).", "the molecule O₂ in each method, in our DFT code (2 atoms): 82 s on one H200.", "rough r²SCAN relaxations of a search, in our DFT code (180 atoms): 18 s on one H200.", "r²SCAN relaxation and single point, in our DFT code (180 atoms): 16 s on one H200.", "single points in HSE06, DD-PBE0, HISS, with the search for lower states, in our DFT code (180 atoms): 48 s on one H200.", "HSE06 relaxation and single point, in our DFT code (180 atoms): 24 s on one H200.", "single points in r²SCAN, HSE06, DD-PBE0, HISS, with the search for lower states, in our DFT code (180 atoms): 141 s on one H200.", "single points in HSE06, with the search for lower states, in our DFT code (180 atoms): 38 s on one H200."]}